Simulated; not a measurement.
{"step": "CNC(CH2)NC* → CNCNC* + CH2*", "face": "Ni(111)", "about": "Part of a network of reactions for the thermal atomic layer deposition of Ni on itself. The slab was cut from the crystal at rev-vdW-DF2's lattice (a = 3.497 Å), and is 6.1 Å thick, with its lowest 50% of atoms held. It's a magnet in rev-vdW-DF2, with up to 0.7 μB on an atom, and the learned potentials that proposed its structures take no spin. In rev-vdW-DF2's tests of this slab with Cl, CO and an adatom, a finer k-mesh than the energies' moved an energy of adsorption by up to 0.01 eV (0.8%), a wider cell (where the site was the same) by 0.007 eV (0.4%), and more held layers by 0.01 eV (0.6%), where the percentages are of those energies' mean size. r²SCAN+rVV10 makes the clean slab a stronger magnet than rev-vdW-DF2 does (0.81 μB an atom against 0.65), and can stand apart on it: counted from CH₄ and H₂, it puts a C atom 0.48 eV higher, against at most 0.13 on the pure metals without spin.", "method": "Plane-wave PAW DFT in our DFT code. rev-vdW-DF2 made the structures and vibrations, from starts that learned potentials proposed, and r²SCAN+rVV10, optB88-vdW and RPBE are single points on those structures. optB88-vdW is close kin to rev-vdW-DF2, so their agreement shows little, and RPBE has no dispersion, so it binds large fragments too weakly. A star marks what is adsorbed. Each fragment is alone in its cell on a clean face, where a film that grows is crowded and rough. Energies are electronic, with no zero-point energy unless they say so. The slab is Ni64, with its lowest 32 atoms held, in a cell of 0.85 nm² by 22.5 Å, with a dipole correction. Its k-mesh is 2×2 shifted for structures and 3×3 shifted for energies, which are extrapolated from a Gaussian smearing of 0.2 eV. Each energy had a search for lower electronic states. rev-vdW-DF2's also tested for a magnet, and the other methods have spin only where it found one. Wavenumbers are with the slab held still, so by the reduced mass the stretch of a bond to one of its atoms is too low, by up to about half where that atom is much the lighter. Reactants and products are each at their lowest found, and apart, from runs that aren't among those timed here. Atoms count as bonded within 1.22 times the sum of their covalent radii plus 0.1 Å, and hollows of different stacking aren't told apart.", "search": "The learned potential PET-MAD began 18 scans and 40 guesses with the bonds half made, and refined the lowest, which it also tried at 24 other places. Another learned potential climbed from 32 copies of the lowest tops. DFT tried 1 of the lowest paths, and a lower one may exist. Moves between sites and conformers are taken to be faster than the step. One calculator jumped between all these structures, which is the likely cause of any warning on its trajectory's energy.", "known_errors": ["Against 15 barriers of small molecules on Ru, Rh, Ir and NiAl, derived from measurements (three are those of functionals that match molecular beams, one of them RPBE), the mean absolute error was 0.41 eV (46% of the mean size) in rev-vdW-DF2, 0.50 (55%) in r²SCAN+rVV10, 0.35 (39%) in optB88-vdW and 0.16 (18%) in RPBE. On average rev-vdW-DF2 put the 7 from the gas 0.56 eV (77%) too low, the 5 splittings on the surface 0.29 eV (31%) too low and the 3 recombinations 0.28 eV (22%) too high. In rev-vdW-DF2, 29 differences between them of over 0.2 eV (0.87 on average) were 58% off, and 86% had the right sign. So rev-vdW-DF2 missed our pass mark (0.2 eV and 25%, with differences under 50% off and 85% right in sign). RPBE met it. Trends between faces are barely tested. No measured case had a halogen, a precursor or a large ligand, or was on Mo or a silicide.", "A random 162 steps were searched again on PET-MAD alone, about three times as hard and from another seed. In rev-vdW-DF2 its top was over 0.1 eV lower (about 14% of a typical barrier) in 24, and that much higher in 11. Only 10 of the lower ones were converged saddles that lead to the products, and those were at most 0.5 eV lower.", "As a test of the program alone, VASP made r²SCAN+rVV10 single points on the same structures for 1099 steps of smaller fragments without spin. Its barriers differed from our DFT code's by a mean 0.004 eV (0.6% of their mean size), and by at most 0.03."], "outcome": "The top is a saddle that was converged on DFT's forces, with a negative curvature along its mode. DFT relaxations from its two sides gave the structures before and after it. Those could stop at 0.05 eV/Å, so either may be a shelf and no true minimum.", "top_above_the_reactants_eV": {"rev-vdW-DF2": 1.84, "r²SCAN+rVV10": 1.8, "optB88-vdW": 2.0, "RPBE": 2.48, "range": "0.68 eV, 33% of their mean size (0.20 eV without RPBE)"}, "reaction_energy_eV": {"rev-vdW-DF2": 1.47, "r²SCAN+rVV10": 1.4, "optB88-vdW": 1.65, "RPBE": 2.09, "range": "0.69 eV, 42% of their mean size (0.25 eV without RPBE)", "signs": "agree"}, "rates": {"about": "By transition-state theory, at kT/h over the highest in free energy of the top and the two sides, with no tunnelling, diffusion or count of equivalent paths. Where two fragments meet, a constant is per site, and is to be multiplied by both coverages. The adsorbate's atoms vibrate harmonically on a rigid slab, with imaginary modes and those under 50 cm⁻¹ raised to that, which understates the entropy of what is loosely bound.", "°C": [200, 300, 400], "forward": {"rev-vdW-DF2_zero_point_change_to_the_top_eV": -0.17, "rev-vdW-DF2_prefactor_over_the_top_at_300_°C_per_s": "1.7e+12", "log10_rate_constant_per_s": {"rev-vdW-DF2": [-5.6, -2.4, -0.2], "r²SCAN+rVV10": [-5.2, -2.1, 0.1], "optB88-vdW": [-7.3, -3.9, -1.4], "RPBE": [-12.4, -8.0, -5.0], "range": [7.2, 5.9, 5.1], "range_without_RPBE": [2.1, 1.8, 1.5]}}, "backward": {"rev-vdW-DF2_zero_point_change_to_the_top_eV": 0.03, "rev-vdW-DF2_prefactor_over_the_top_at_300_°C_per_s": "6.5e+12", "log10_rate_constant_per_s": {"rev-vdW-DF2": [8.6, 9.4, 9.9], "r²SCAN+rVV10": [8.2, 9.0, 9.6], "optB88-vdW": [8.8, 9.5, 10.0], "RPBE": [8.4, 9.2, 9.7], "range": [0.6, 0.5, 0.4], "range_without_RPBE": [0.6, 0.5, 0.4]}}}, "in_rev-vdW-DF2": {"apart": {"CNC(CH2)NC*": "C to 3 Ni (×2)", "CH2*": "C to 3 Ni; H to 1 Ni", "CNCNC*": "C to 3 Ni (×3); N to 1 Ni (×2)"}, "along_the_path": {"before": {"eV_against_the_top_on_the_structures_mesh": -1.08, "parting_C3–C4_Å": 1.42, "bonded": "C to 3 Ni (×2); N to 1 Ni (×2); C to 1 Ni (×2)"}, "top": {"eV_against_the_top_on_the_structures_mesh": 0.0, "parting_C3–C4_Å": 2.07, "bonded": "C to 3 Ni (×3); N to 1 Ni (×2); C to 1 Ni"}, "after": {"eV_against_the_top_on_the_structures_mesh": -0.28, "parting_C3–C4_Å": 2.73, "bonded": "C to 3 Ni (×4); N to 1 Ni (×2)"}}, "at_the_top": {"bonds_to_the_slab_Å": {"C1–Ni(s)": [1.86, 1.92, 1.92], "N2–Ni(s)": [2.3], "C3–Ni(s)": [1.91], "C4–Ni(s)": [1.92, 2.08, 2.08], "N7–Ni(s)": [2.3], "C8–Ni(s)": [1.86, 1.92, 1.92]}, "own_bonds_Å": {"C1–N2": 1.32, "N2–C3": 1.38, "C4–H5": 1.11, "C4–H6": 1.11, "C3–N7": 1.38, "N7–C8": 1.32}, "bader_charge_e": -1.33, "bader_charges_e": {"C1": 0.18, "N2": -1.08, "C3": 0.74, "C4": -0.42, "H5": 0.07, "H6": 0.07, "N7": -1.08, "C8": 0.18}, "work_function_eV": {"clean": 5.33, "with_it": 5.36}, "d_band_centre_of_the_bonded_atoms_when_clean_eV": -1.46, "moment_of_the_cell_μB": {"clean": 41.45, "with_it": 38.09}, "largest_move_of_a_slab_atom_Å": 0.31, "wavenumbers_cm-1": "383i 154 202 217 275 326 379 381 411 428 457 462 499 505 611 744 844 912 1095 1242 1280 1297 2846 2894", "structure_Å": "C1 0.00 0.00 1.28; N2 0.40 0.95 2.10; C3 1.48 1.72 1.70; C4 3.26 0.69 1.46; H5 2.99 -0.19 2.09; H6 3.89 1.37 2.09; N7 1.60 3.03 2.10; C8 2.23 3.86 1.28; Ni(s) -1.42 -0.83 0.30; Ni(s) 0.99 -0.91 0.01; Ni(s) -0.33 1.35 -0.05; Ni(s) 2.20 1.30 -0.02; Ni(s) 4.70 1.27 0.08; Ni(s) 3.48 -0.84 0.08; Ni(s) 0.90 3.47 -0.05; Ni(s) 3.51 3.45 0.01; Ni(s) 2.24 5.51 0.30"}}, "run_times": ["a search for a fragment's poses with the learned potential PET-MAD (72 atoms): 586 s on 16 vCPUs (Intel Xeon).", "a search for a step's saddles with the learned potential PET-MAD (72 atoms): 516 s on 16 vCPUs (Intel Xeon).", "rev-vdW-DF2 search for a saddle and its ends in our DFT code, with the learned potential PET-MAD choosing the steps (72 atoms): 457 s on 16 vCPUs (AMD EPYC).", "rev-vdW-DF2 relaxation of a slab in our DFT code (64 atoms): 78 s on 16 vCPUs (AMD EPYC).", "rev-vdW-DF2 single point on a slab in our DFT code, with a search for lower electronic states, 3 runs (64 to 72 atoms): 145 to 168 s each on 16 vCPUs (AMD EPYC, Intel Xeon).", "r²SCAN+rVV10 single point on a slab in our DFT code, with a search for lower electronic states, 2 runs (64 to 72 atoms): 498 to 550 s each on 16 vCPUs (AMD EPYC, Intel Xeon).", "optB88-vdW single point on a slab in our DFT code, with a search for lower electronic states, 2 runs (64 to 72 atoms): 158 to 173 s each on 16 vCPUs (AMD EPYC).", "RPBE single point on a slab in our DFT code, with a search for lower electronic states, 2 runs (64 to 72 atoms): 127 to 316 s each on 16 vCPUs (AMD EPYC, Intel Xeon).", "searches for saddles and their ends with a learned potential, and not DFT (72 atoms): 20 s on one shared H100.", "rev-vdW-DF2 force constants of an adsorbate by finite differences in our DFT code, 2 runs (72 atoms): 1,463 to 1,636 s each on 16 vCPUs (Intel Xeon)."]}